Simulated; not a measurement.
{"formula": "Ga2SnGeS6", "space_group": "Fdd2", "property": "the gap in a hybrid made for molecules, with unscreened exchange at long range", "method": {"name": "a long-range corrected hybrid, starting from the crystal as relaxed in r²SCAN+rVV10", "program": "dft", "settings": {"hybrid": "LC-wPBE"}, "run_in": "LC-ωPBE", "as_run": ["The DFT code calculated the crystal as relaxed in r²SCAN+rVV10, with no atom moved, in LC-ωPBE, which has no exact exchange at short range and 100% at long range, on PBE."], "in_general": "CAM-B3LYP (Yanai et al., 2004) and LC-ωPBE (Vydrov and Scuseria, 2006) lack a crystal's screening. Spin–orbit coupling and zero-point motion are left out. Allowing for those, in our tests CAM-B3LYP's gaps were 1 to 3 eV too wide in semiconductors and main-group oxides, and LC-ωPBE's 4 to 5, reaching 5 and 7 with partly filled d shells. CAM-B3LYP was within about 1 eV in alkali halides and alkaline-earth fluorides. The DFT code gives the levels and the moments. Our own scripts find the band edges, taking levels between the k-mesh's points from a like hybrid of shorter range."}, "notes": ["The DFT code calculated the crystal as relaxed in r²SCAN+rVV10, with no atom moved, in LC-ωPBE, which has no exact exchange at short range and 100% at long range, on PBE."], "values": {"band_gap_by_LC-ωPBE_in_eV": 6.95}, "structure": {"cell": {"a": 7.167, "b": 45.27, "c": 11.646}, "sites": [["Ga", "16b", 0.0075, 0.1844, 0], ["Ga", "16b", 0.0268, 0.1336, 0.2306], ["Sn", "16b", 0.04, 0.3256, 0.0976], ["Ge", "8a", 0, 0, 0.3129], ["Ge", "8a", 0, 0, 0.8022], ["S", "16b", -0.0021, 0.0397, 0.2031], ["S", "16b", 0.0135, 0.3695, 0.924], ["S", "16b", -0.0049, 0.1441, 0.8933], ["S", "16b", 0.0074, 0.2544, 0.1773], ["S", "16b", 0.0172, 0.0392, 0.6861], ["S", "16b", 0.0923, 0.1809, 0.1857]], "relaxed_in": "r²SCAN+rVV10", "starting_structure": "a calculated one from the Materials Project"}, "notes_on_the_results": {"notes": ["Band gap (LC-ωPBE): 6.95 eV, direct, at Γ. r²SCAN+rVV10's own gap is 1.51 eV, and direct."]}, "run_times": {"this_calculation": ["LC-ωPBE single point (40 atoms, 9 k-points): 1.9 min on 32 vCPUs (AMD EPYC).", "The DFT code, double-range-separated hybrid single point with band energies (40 atoms, 9 k-points, bands at 4 k-points): 12 min on 32 vCPUs (Intel Xeon).", "Together these used 7.2 vCPU-hours."]}}